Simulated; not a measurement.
{"material": "amorphous B₀.₈Al₀.₂O₁.₅ on GaN", "family": "amorphous insulators on GaN and silicon carbide", "design": {"channel": "GaN", "host": "B", "guest": "Al", "share": 0.2, "nitrogen": 0}, "what": "band alignment of amorphous B₀.₈Al₀.₂O₁.₅ on GaN(0001)", "method": "The line-up is the mean of 10 stacks in r²SCAN, and the insulator's edges are the median of 6 vibrating cells in dielectric-dependent PBE0. All were quenched with the learned potential PET-MAD. The channel's edges are HSE06's, with spin–orbit coupling. The code is our DFT code, but for the channel's lattice and spin–orbit shift and the permittivity, which are VASP's. The interfaces are abrupt, with no interlayer. A stack has a gap if r²SCAN gives it over 0.3 eV at its one k-point. The others are averaged in, and the barriers are unsound if they are the majority. The optical permittivity is from r²SCAN in VASP.", "check_against_measurements": {"summary": "Barriers for holes were compared with 18 photoemission values from three groups, mostly of simple oxides on GaN. A change of insulator within one group's values was 0.63 eV off, against 1.03 eV for predicting no change, but among the metal oxides alone it was hardly better than predicting no change. Barriers for electrons failed the same check (1.6 eV off, no better than no change), and oxynitrides, the interface's own dipole and the other properties are unchecked.", "properties": {"barrier for holes": {"bar": "missed, with an error in a change of 0.63 eV, where 0.5 was allowed and predicting no change gives 1.03", "least_change_taken_as_resolved": "0.65 eV"}}, "failed": {"barrier for electrons": "an error in a change of 1.63 eV, against a bar of 0.50 and 1.60 for predicting no change"}}, "known_limit": "Against 12 measured cases on GaN and SiC, ten of this method's conduction edges were within about 0.8 eV, as often high as low. MgO's was about 3 eV too low, and that of an oxide of Al and Ti 1.5 eV too high. So a change in the barrier for electrons between insulators was no better than predicting none.", "caveats": ["By our own rule, a cell is partly crystallised if its cations' strongest Bragg peak is over half a perfect crystal's. Glassy ones have 0.15 to 0.4 of it, and some lie between.", "The hybrid's gaps of these glasses can miss those of real films by about 2 eV either way. Silica's is 9.9 eV against a measured 8.9 (Afanas'ev and Stesmans, 2000), and MgO's barriers on GaN are 2.3 eV for holes and 0.1 for electrons, against a measured 1.2 and 2.8 (Supardan and colleagues, 2019)."], "percent_of_stacks_with_a_gap": 90.0, "channel_gap_ev": 3.154, "values": {"electron_barrier_ev": 4.449, "hole_barrier_ev": 1.714, "insulator_gap_ev": 9.316, "density_g_cm3": 1.843, "optical_permittivity": 2.093}, "standard_errors_of_sampling": {"electron_barrier_ev": 0.236, "hole_barrier_ev": 0.245, "insulator_gap_ev": 0.151, "density_g_cm3": 0.063, "optical_permittivity": 0.049}, "partly_crystallised_but_counted_with_the_rest": {"stacks": "0 of 10", "cells_of_the_glass": "0 of 6"}, "definitions": "The barrier for holes is the channel's valence edge less the insulator's, and that for electrons is the insulator's conduction edge less the channel's. By our own rule, the glass's valence edge passes over one filled level for every 20 anions, which in oxides usually puts it 0.2 to 0.7 eV under the highest, and with nitrogen can put it further. Its conduction edge passes over up to as many empty levels that are spread over fewer than ten atoms.", "run_times": ["r²SCAN and HSE06 on the channel's crystal in our DFT code (4 atoms): 11 s on 16 vCPUs (Intel Xeon).", "melt, quench and vibrations of the glass with PET-MAD, 6 runs (125 atoms): 2,141 to 2,921 s each on 4 vCPUs (AMD EPYC).", "r²SCAN relaxation of the glass in our DFT code, 6 runs (125 atoms): 354 to 1,582 s each on 16 vCPUs (AMD EPYC, Intel Xeon).", "levels of the glass in our DFT code, once with HSE06 and twice with dielectric-dependent PBE0, 6 runs (125 atoms): 179 to 398 s each on 16 vCPUs (AMD EPYC, Intel Xeon).", "melt and quench of the insulator on the channel with PET-MAD, 10 runs (312 atoms): 1,239 to 1,897 s each on 16 vCPUs (AMD EPYC).", "r²SCAN relaxation of the stack in our DFT code, 10 runs (402 atoms): 391 to 921 s each on 16 vCPUs (AMD EPYC)."]}